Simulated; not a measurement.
{"formula": "LiUI4", "space_group": "C2/m", "property": "one free layer's structure and bands, and the energy to peel it off the crystal", "method": {"name": "r²SCAN+rVV10, with HSE06 for the gap that is marked so", "program": "dft", "known_error": "Layers with moments or a Hubbard U are all but untested against measurement, and in our tests of r²SCAN+rVV10 on others its exfoliation energies lay within the wide scatter of measurements for three crystals and 35% under the one measurement for a fourth, the gaps of 11 monolayers were on average a fifth narrower than tunnelling spectra give on a substrate (which itself narrows them), and the ionisation energies of three dichalcogenides were within 0.15 eV of the usual values on a substrate, so that with the narrow gaps their affinities came out 0.4 to 0.6 eV too large, while wide-gap BN's ionisation energy was 1.5 eV too small. Those tests were all without HSE06."}, "notes": ["The gap is called direct or indirect in the zone of the layer's magnetic cell.", "The f electrons may fill other orbitals in each run in HSE06 or with spin–orbit coupling, which isn't checked, so those gaps are less sure.", "The layer's other figures leave out spin–orbit coupling.", "The free layer keeps the order of spins that it has within the crystal, and no other was tried.", "The shortest contact between the crystal's layers is I–I.", "The layer was relaxed with about 14 Å of vacuum between its images, keeping its symmetry, and wasn't tested for distortions or unstable vibrations. Its cell is converged to about 0.3% by its stress, with any steps made between relaxations in fixed cells.", "The space group and the ground state are the bulk crystal's, as are the sizes of the errors in the later notes, though their warnings about the method hold for the layer too.", "The remaining notes are on the crystal's structure and ground state.", "A partly filled 5f shell has several states in r²SCAN, and a calculation can end in one that is up to 0.1 eV per atom above the lowest, with another gap and another ranking of the magnetic orders.", "The ground state's moments on uranium are the spins alone, without the orbital moments that spin–orbit coupling brings. The real moments on uranium, and their order, may be quite different, or they may vanish.", "r²SCAN puts the filled 5f levels of uranium too high and the empty ones too low, so the real gap may be much wider than r²SCAN's, as it was by 1.5 to 2 eV in our tests of three dioxides.", "With spin–orbit coupling a gap in r²SCAN+rVV10 is usually too narrow, so it needn't be nearer the real one than the gap without.", "r²SCAN+rVV10 can choose the wrong magnetic order, or give one to a crystal that really has none."], "caution": "Some of these results are doubtful; see the notes after them.", "values": {"exfoliation_energy_meV_per_Å2": 10.9, "exfoliation_energy_meV_per_atom": 61, "exfoliation_energy_from_a_better_stacking_meV_per_Å2": 11.5, "layer_band_gap_eV": 1.16, "layer_gap_is_direct": true, "layer_valence_top_at": "Γ", "layer_conduction_bottom_at": "Γ", "layer_band_gap_hse06_eV": 2.25, "layer_band_gap_with_spin_orbit_eV": 0.93, "layer_ionisation_energy_eV": 4.9, "layer_electron_affinity_eV": 3.74, "layer_magnetic_order": "antiferromagnetic", "layer_thickness_between_outermost_nuclei_Å": 3.7, "layer_strain_when_freed_percent": {"least": -0.1, "greatest": 0.3}, "layer_spacing_in_the_crystal_Å": 7.01, "shortest_contact_between_layers_Å": 4.25}, "structure": {"free_layer": {"layer_group_in_its_standard_setting": "p2/m11", "cell": {"a": 7.539, "b": 8.861, "gamma": 90.0}, "columns": ["element", "x", "y", "height_Å", "moment_within_its_sphere_μB"], "atoms": [["Li", 0.0, 0.0, 0.0, 0.0], ["Li", 0.0, 0.5, 0.0, 0.0], ["U", 0.5, 0.25, 0.0, 2.82], ["U", 0.5, 0.75, 0.0, -2.82], ["I", 0.3298, 0.0, -1.852, 0.0], ["I", 0.3298, 0.5, -1.852, 0.0], ["I", 0.8429, 0.25, -1.68, -0.02], ["I", 0.8429, 0.75, -1.68, 0.02], ["I", 0.1571, 0.25, 1.68, -0.02], ["I", 0.1571, 0.75, 1.68, 0.02], ["I", 0.6702, 0.0, 1.852, 0.0], ["I", 0.6702, 0.5, 1.852, 0.0]], "relaxed_in": "r²SCAN+rVV10"}, "bulk_crystal": {"cell": {"a": 14.215, "b": 4.433, "c": 7.514, "beta": 99.61}, "sites": [["Li", "2a", 0, 0, 0], ["U", "2d", 0, 0.5, 0.5], ["I", "4i", 0.1309, 0, 0.3684], ["I", "4i", 0.3792, 0, 0.1187]], "relaxed_in": "r²SCAN+rVV10", "starting_structure": "a calculated one from the Alexandria database"}}, "ground_state": {"method": "r²SCAN+rVV10", "program": "dft", "energy_above_hull_meV_per_atom": 50, "magnetic_order": "antiferromagnetic"}, "notes_on_the_results": {"notes": ["Those differ slightly, which adds to the error of any difference between the runs, and can by itself fail a check.", "By an estimate from runs of rigid layers, the crystal would gain 0.6 meV/Å² by sliding its layers to another stacking.", "Where the edges lie is less sure than the gap, since other valleys may come close.", "In HSE06, by the DFT code, at the same positions and without spin–orbit coupling, the layer's gap is 2.25 eV. The crystal's gap in HSE06 is 2.06 eV.", "In the DFT code's r²SCAN+rVV10, the layer's gap is 0.93 eV with spin–orbit coupling and 1.16 eV without. The run with the coupling was started with the spins along the layer's normal.", "The cell given is the layer's magnetic one, with 2 times the area of its chemical cell.", "The layer keeps about the crystal's gap, which suggests that its f electrons fill the same orbitals. If they don't, the exfoliation energy may be far off."]}, "run_times": {"this_property": ["r²SCAN+rVV10 single point, 7 runs (12 atoms, 96 k-points, spin-polarised): 31 to 83 s each on 16 vCPUs (Intel Xeon), summing to 5.8 min.", "r²SCAN+rVV10 single point (12 atoms, 16 k-points, spin-polarised, cell with vacuum): 2.4 min on 16 vCPUs (Intel Xeon).", "r²SCAN+rVV10 single point (12 atoms, 9 k-points, spin-polarised, cell with vacuum): 4.9 min on 4 vCPUs (Intel Xeon).", "r²SCAN+rVV10 relaxation in a fixed cell, 4 runs (12 atoms, 16 k-points, spin-polarised, cell with vacuum): from 3.5 min to 6.0 min (both of those: 4 steps) on 16 vCPUs (Intel Xeon), summing to 17 min.", "r²SCAN+rVV10 single point with band energies, 5 runs (12 atoms, 9 k-points, spin-polarised, cell with vacuum): from 55 s (bands at 20 k-points) to 2.8 min (bands at 28 k-points) on 16 vCPUs, summing to 10 min.", "HSE06 single point with band energies, 2 runs (12 atoms, 4 k-points, bands at 5 k-points, spin-polarised, cell with vacuum): 11 to 17 min each on 32 vCPUs (Intel Xeon).", "HSE06 single point with band energies, 2 runs (12 atoms, 18 k-points, bands at 4 k-points, spin-polarised): 15 to 67 min each on 16 vCPUs (Intel Xeon).", "PBEsol+U single point, 4 runs (12 atoms, spin-polarised): from 14 s (8 k-points) to 12 min (4 k-points, cell with vacuum) on 4 vCPUs (Intel Xeon), summing to 17 min.", "PBEsol+U search for the lowest filling of the orbitals, 2 runs (12 atoms, spin-polarised, light settings): 4.4 min (8 k-points) and 5.8 min (4 k-points, cell with vacuum) on 4 vCPUs (Intel Xeon).", "r²SCAN+rVV10+SOC single point with band energies, 2 runs (12 atoms, 9 k-points, cell with vacuum): 5.8 min (bands at 12 k-points) and 12 min (with a search for the band edges over many further k-points) on 16 vCPUs.", "Together these used 53 vCPU-hours."]}}